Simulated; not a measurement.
{"formula": "Ba3Sn2P4", "space_group": "P2_1/c", "property": "electric field gradients and quadrupole couplings", "method": {"name": "r²SCAN+rVV10", "program": "dft", "known_error": "In our tests on 74 crystals, 83 quadrupole couplings of various elements lay typically 10% from the measured ones, and within 25% four times in five, though small ones can be far off."}, "notes": ["The gradients are for atoms at rest. Vzz is the tensor's principal value of largest size. A coupling is the size of eQVzz/h, for the isotope's tabulated quadrupole moment Q (Stone, IAEA, INDC(NDS)-0833, 2021). A site's number counts its element's sites in the structure's order.", "Spin–orbit coupling is left out, which can move the gradients at and beside Sn. In our tests it moved some heavy elements' by next to nothing, and Bi's in Bi₂Se₃ by over half."], "caution": "The crystal's structure or ground state is in some doubt; see the notes after the results.", "structure": {"cell": {"a": 7.906, "b": 19.331, "c": 7.878, "beta": 112.82}, "sites": [["Ba", "4e", 0.1813, 0.1955, 0.0515], ["Ba", "4e", 0.233, 0.0614, 0.5481], ["Ba", "4e", 0.2968, 0.688, 0.9302], ["Sn", "4e", 0.2276, 0.5055, 0.5542], ["Sn", "4e", 0.3542, 0.6203, 0.413], ["P", "4e", 0.0268, 0.5571, 0.7099], ["P", "4e", 0.0694, 0.6793, 0.1989], ["P", "4e", 0.4421, 0.1897, 0.8166], ["P", "4e", 0.4688, 0.072, 0.2811]], "relaxed_in": "r²SCAN+rVV10", "starting_structure": "a measured one from the Crystallography Open Database"}, "values": {"sites": {"Ba1": {"Vzz_1e21_V_per_m2": -6.39, "asymmetry": 0.29, "Vzz_axis": "towards a neighbouring P", "isotope": "137Ba", "quadrupole_coupling_size_MHz": 36.4, "highest_NQR_line_MHz": 18.5}, "Ba2": {"Vzz_1e21_V_per_m2": 7.07, "asymmetry": 0.78, "Vzz_axis": "at 76° to its shortest bond (to P)", "isotope": "137Ba", "quadrupole_coupling_size_MHz": 40.3, "highest_NQR_line_MHz": 22.1}, "Ba3": {"Vzz_1e21_V_per_m2": -5.04, "asymmetry": 0.41, "Vzz_axis": "at 74° to its shortest bond (to P)", "isotope": "137Ba", "quadrupole_coupling_size_MHz": 28.8, "highest_NQR_line_MHz": 14.8}, "Sn1": {"Vzz_1e21_V_per_m2": -7.04, "asymmetry": 0.48}, "Sn2": {"Vzz_1e21_V_per_m2": 7.75, "asymmetry": 0.6}, "P1": {"Vzz_1e21_V_per_m2": -8.29, "asymmetry": 0.45}, "P2": {"Vzz_1e21_V_per_m2": 9.22, "asymmetry": 0.07}, "P3": {"Vzz_1e21_V_per_m2": 8.71, "asymmetry": 0.06}, "P4": {"Vzz_1e21_V_per_m2": -7.96, "asymmetry": 0.61}}}, "ground_state": {"method": "r²SCAN+rVV10", "program": "dft", "energy_above_hull_meV_per_atom": 0, "magnetic_order": "none"}, "notes_on_the_results": {"notes": ["The remaining notes are on the crystal's structure and ground state.", "At its size, the gap in r²SCAN+rVV10 is typically 20 to 40% too narrow, by our tests, and can be under half the real one."]}, "run_times": {"this_property": ["r²SCAN+rVV10 single point with electric field gradients (36 atoms, 48 k-points): 33 s on 16 vCPUs (AMD EPYC)."]}}